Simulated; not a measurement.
{"formula": "AgTiO(AsO4)", "space_group": "C2/c", "property": "surface energy and band edges", "of": {"face": "(1 1 -1)", "terminations": ["Ag, with O at 0.73 Å beneath it as cut", "O, with Ti at 0.94 Å beneath it as cut"]}, "method": {"name": "r²SCAN on a slab, with HSE06 for the band edges that are marked so", "program": "dft", "known_error": "In our tests on ten faces, ionisation energies were on average 0.4 eV off in HSE06 and 0.8 in r²SCAN, and up to 1.1 and 1.7 too low (MgO), and seven faces' affinities 0.3 and 0.4 eV off on average, and up to 0.9 and 1.2; the surface energy is untested."}, "notes": ["The band edges are the crystal's own, and leave out the face's states in the gap, which either side may hold.", "The cut isn't flat, but goes round some atoms.", "The cut breaks 12.4 Ag–O (2.38 to 2.62 Å) and 7.4 Ti–O (1.87 to 2.03 Å) bonds per nm², for the two new faces together.", "The slab's two sides differ, so its energy and stress are their means, and any pair of numbers is in the order of the terminations.", "The slab is bare and stoichiometric. A learned potential (PET-OMat) chose its cut and starting positions, from which r²SCAN relaxed it, with its middle held. A reconstruction may have been missed.", "The remaining notes are on the crystal's structure and ground state.", "r²SCAN puts Cu's and Ag's filled d levels too high, so such a compound's gap is typically 0.8 to 1.5 eV too narrow, and can close."], "caution": "Some of these results are doubtful; see the notes after them.", "values": {"mean_surface_energy_J_per_m2": 0.72, "ionisation_energy_eV": [6.84, 6.21], "electron_affinity_eV": [5.04, 4.41], "ionisation_energy_hse06_eV": [7.74, 7.08], "electron_affinity_hse06_eV": [4.66, 4.0], "filled_surface_states_above_valence_top_eV": 0.52, "mean_tensile_surface_stress_averaged_over_directions_N_per_m": 0.5, "outer_atoms_move_out_from_slab_middle_A": [{"Ag": -0.29}, {"O": 0.23}]}, "structure": {"cell": {"a": 6.789, "b": 8.902, "c": 7.179, "beta": 114.47}, "sites": [["Ag", "4e", 0, 0.3252, 0.25], ["Ti", "4a", 0, 0, 0], ["As", "4e", 0, 0.6833, 0.25], ["O", "4e", 0, 0.0583, 0.25], ["O", "8f", 0.0988, 0.2092, 0.6133], ["O", "8f", 0.1924, 0.431, 0.914]], "relaxed_in": "r²SCAN", "starting_structure": "a calculated one from the Alexandria database", "slab": {"atoms": 80, "thickness_A": 24.5, "surface_cell": {"a": 5.6, "b": 7.57, "gamma": 72.2}}}, "ground_state": {"method": "r²SCAN", "program": "dft", "energy_above_hull_meV_per_atom": 4, "magnetic_order": "none"}, "notes_on_the_results": {"notes": ["Relaxing moves Ag atoms by up to 1.9 Å, so the values are of a face that has rearranged, and may no longer end as it was cut.", "Relaxed in a learned potential, the crystal itself gains a little by distorting, which may have lowered this surface energy by up to 0.03 J/m²."]}, "run_times": {"this_property": ["The learned potential PET-OMat, first guess at the structure, which DFT may not use (16 atoms): 8 s on 4 vCPUs (AMD EPYC).", "The learned potential PET-OMat, screening and relaxations of candidate slabs, 3 runs (at most 128 atoms): from 3.1 min (1 face) to 16 min (15 faces) on 16 vCPUs (AMD EPYC), summing to 22 min.", "r²SCAN relaxation in a fixed cell, 6 runs (cell with vacuum): from 28 s (48 atoms, 9 k-points, 8 steps) to 2.7 min (48 atoms, 9 k-points, 16 steps) on 16 vCPUs, summing to 6.1 min.", "r²SCAN single point, 10 runs (cell with vacuum): from 10 s (64 atoms, 4 k-points) to 47 s (48 atoms, 12 k-points) on 16 vCPUs, summing to 3.8 min.", "r²SCAN single point, 3 runs (16 atoms): from 20 s (60 k-points) to 25 s (72 k-points) on 4 vCPUs (Intel Xeon), summing to 66 s.", "r²SCAN single point with band energies, 3 runs (cell with vacuum): from 44 s (64 atoms, 12 k-points, bands at 29 k-points) to 2.1 min (80 atoms, 12 k-points, bands at 29 k-points) on 16 vCPUs, summing to 4.3 min.", "r²SCAN single point with band energies, 2 runs (16 atoms, bands at 1 k-point): 13 s (45 k-points) and 14 s (48 k-points) on 4 vCPUs (Intel Xeon).", "HSE06 single point, 4 runs: from 31 s (16 atoms, 48 k-points) to 65 s (48 atoms, 6 k-points, cell with vacuum) on 16 vCPUs, summing to 3.5 min.", "Together these used 11 vCPU-hours.", "These runs were for 3 cuts of its faces together."]}}